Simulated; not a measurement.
{"formula": "Rb2CuMnI6", "space_group": "Cm", "property": "plasma frequency and Fermi velocity", "method": {"name": "r²SCAN+U+rVV10 (U = 1.7 eV on Mn)", "program": "The DFT code and BoltzTraP2 26.3.1", "known_error": "In our tests on 28 metals, its plasma frequencies missed the measured ones by 13% in the median and were mostly too high, most of all in the magnets Fe and FeSn, at 1.7 and 2.6 times the measured."}, "notes": ["BoltzTraP2 interpolated the bands from 433 irreducible k-points. The sums over the Fermi surface are at 300 K, without spin–orbit coupling. The plasma frequency is Drude's, unscreened. All electrons are taken to have one mean free path λ, which isn't calculated. Correlations that make electrons heavier are left out.", "These figures depend on the U, and this method can leave a real Mott insulator metallic.", "These are the figures of the magnetic order that is given, and can change much with that order.", "The remaining notes are on the crystal's structure and ground state.", "r²SCAN binds monovalent Cu in halides too weakly against divalent Cu and the metal, by 0.3 to 0.5 eV for each Cu atom in our tests against measurement. So it makes the real CuCl, CuBr and CuI unstable, and halides with less Cu too stable.", "r²SCAN+U+rVV10 can choose the wrong magnetic order, or give one to a crystal that really has none."], "caution": "Some of these results are doubtful; see the notes after them.", "structure": {"cell": {"a": 13.264, "b": 8.042, "c": 8.823, "beta": 126.69}, "sites": [["Rb", "2a", 0, 0, 0], ["Rb", "2a", 0.4928, 0, 0.5278], ["Cu", "2a", 0.2333, 0, 0.6482], ["Mn", "2a", 0.7654, 0, 0.2692], ["I", "2a", 0.0265, 0, 0.6063], ["I", "2a", 0.4663, 0, 0.915], ["I", "4b", 0.2029, 0.2655, 0.4448], ["I", "4b", 0.2893, 0.2553, 0.0814]], "relaxed_in": "r²SCAN+U+rVV10 (U = 1.7 eV on Mn)", "starting_structure": "a calculated one from the Alexandria database"}, "values": {"plasma_frequency_eV": 0.29, "rms_fermi_velocity_1e5_m_per_s": 1.3, "resistivity_times_mean_free_path_1e-16_ohm_m2": 868, "lowest_plasma_frequency_eV": 0.16, "highest_plasma_frequency_eV": 0.35, "resistivity_times_mean_free_path_along_best_axis_1e-16_ohm_m2": 621, "resistivity_times_mean_free_path_along_worst_axis_1e-16_ohm_m2": null, "spin_polarisation_of_current_percent": 100}, "ground_state": {"method": "r²SCAN+U+rVV10", "program": "dft", "energy_above_hull_meV_per_atom": 58, "magnetic_order": "ferromagnetic", "kind_of_order_is_decided_in_this_method": false}, "notes_on_the_results": {"notes": ["The plasma frequency is 0.35 eV along b, 0.32 at 5° from the normal to the ab plane and 0.16 at 5° from a, with a root mean square of 0.29.", "The resistivity times λ is 621 × 10⁻¹⁶ Ω m² along b, 753 at 2° from the normal to the ab plane and 1900 at 2° from a, with a harmonic mean of 868. A product of over 999 isn't given as a value, since it is only rough, and the k-mesh's noise can make it far too low.", "The mean plasma frequency is 0.29 eV for the majority spin and 0.00 eV for the minority spin, which add in squares. In these sums the two spins have 0.07 and 0.00 states per eV and atom. With one relaxation time, the current's spin polarisation is 100%, in favour of the majority spin.", "A plasma frequency under 0.2 eV may be mostly the k-mesh's noise.", "In this method it has few carriers, whose number rests on a slight overlap of the bands, so these figures are only rough.", "The remaining notes are on the crystal's structure and ground state.", "The crystal's relaxation moved far from the starting structure.", "The magnetic order is undecided, since the lowest states are too close to rank with confidence.", "The crystal comes out as a metal with its U, which suits insulators: a U favours moments, and an order of charges or orbitals that would open a gap can be missed.", "Spin–orbit coupling takes the ground state's density of states at the Fermi level from 0.10 to 0.12 per eV per atom."]}, "run_times": {"this_property": ["r²SCAN+U+rVV10 single point with band energies, 5 runs (10 atoms, 240 k-points, spin-polarised): from 97 s (bands at 57 k-points) to 4.1 min (bands at 320 k-points) on 16 vCPUs (Intel Xeon), summing to 14 min.", "BoltzTraP2, band interpolation and Boltzmann transport, 3 runs (10 atoms, 9 bands): from 2 s (57 irreducible k-points) to 3 s (433 irreducible k-points) on 4 vCPUs (AMD EPYC), summing to 7 s.", "Together these used 3.7 vCPU-hours."]}}